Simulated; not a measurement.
{"formula": "BaMnGe", "space_group": "P4/nmm", "property": "shifts of the vibrations at Γ with pressure", "method": {"name": "harmonic modes at Γ, from force constants by displacements in r²SCAN, in cells with 2% less and more volume, with the shape and atoms relaxed, in the same magnetic order", "program": "The DFT code, with our own scripts for the modes and their slopes", "known_error": "In our only test on a metal, Sb, the slope was nearly twice the measured one, while in 14 insulators without moments, half of 62 measured slopes, all under 10 cm⁻¹ per GPa, were met within 0.4."}, "notes": ["A Grüneisen parameter is −d ln ν/d ln V, and a slope is that times the frequency over the bulk modulus, both at zero pressure and 0 K.", "In our tests, two codes' Grüneisen parameters differed by up to 0.15 for lines above 170 cm⁻¹, and mostly by up to 0.4 for those from 90 to 150, and none under 90 was compared. For a line near 90 cm⁻¹ that pressure softens fast, they were −5.9 and −4.4.", "In our tests on 20 non-magnetic metals in r²SCAN, 1.5 times the k-points along each axis changed the highest line's Grüneisen parameter by 3% or less in 18, and by 10 and 14% in the other two.", "The k-points can move a metal's low modes far: in our tests a denser mesh raised one by half in one metal, and made a large imaginary one real in another.", "The remaining notes are on the crystal's structure and ground state.", "r²SCAN can give a metal moments that are too large, or that the real one lacks, and can choose the wrong order.", "r²SCAN's large moments on Mn made several metals' volumes over 5% too large in our tests."], "caution": "Some of these results are doubtful; see the notes after them.", "values": {"highest_mode_slope_cm-1_per_GPa": 2.5, "highest_mode_gruneisen_parameter": 0.35, "least_gruneisen_parameter_of_modes_from_50_cm-1": 0.35, "modes": [{"frequency_cm-1": 76, "symmetry": "Eg", "allowed_in": "Raman", "gruneisen_parameter": 0.9, "slope_cm-1_per_GPa": 2.5, "kinetic_energy_and_motion": "Ba 92%"}, {"frequency_cm-1": 87, "symmetry": "A1g", "allowed_in": "Raman", "gruneisen_parameter": 1.1, "slope_cm-1_per_GPa": 3.5, "kinetic_energy_and_motion": "Ba 91%"}, {"frequency_cm-1": 103, "symmetry": "Eu", "allowed_in": "infrared", "gruneisen_parameter": 0.7, "slope_cm-1_per_GPa": 2.7, "kinetic_energy_and_motion": "Ba 48%, Mn 26%, Ge 26%"}, {"frequency_cm-1": 103, "symmetry": "Eg", "allowed_in": "Raman", "gruneisen_parameter": 1.1, "slope_cm-1_per_GPa": 3.8, "kinetic_energy_and_motion": "Ge 50%, Mn 46%"}, {"frequency_cm-1": 105, "symmetry": "A2u", "allowed_in": "infrared", "gruneisen_parameter": 1.6, "slope_cm-1_per_GPa": 5.7, "kinetic_energy_and_motion": "Ba 46%, Ge 45%"}, {"frequency_cm-1": 143, "symmetry": "A1g", "allowed_in": "Raman", "gruneisen_parameter": 0.8, "slope_cm-1_per_GPa": 3.8, "kinetic_energy_and_motion": "Ge 91%"}, {"frequency_cm-1": 164, "symmetry": "B1g", "allowed_in": "Raman", "gruneisen_parameter": 0.5, "slope_cm-1_per_GPa": 2.9, "kinetic_energy_and_motion": "Mn 100%; stretches Mn–Ge"}, {"frequency_cm-1": 179, "symmetry": "Eg", "allowed_in": "Raman", "gruneisen_parameter": 0.91, "slope_cm-1_per_GPa": 5.8, "kinetic_energy_and_motion": "Mn 54%, Ge 42%; stretches Mn–Ge"}, {"frequency_cm-1": 184, "symmetry": "Eu", "allowed_in": "infrared", "gruneisen_parameter": 0.63, "slope_cm-1_per_GPa": 4.1, "kinetic_energy_and_motion": "Mn 53%, Ge 47%; stretches Mn–Ge"}, {"frequency_cm-1": 200, "symmetry": "A2u", "allowed_in": "infrared", "gruneisen_parameter": 0.35, "slope_cm-1_per_GPa": 2.5, "kinetic_energy_and_motion": "Mn 70%, Ge 28%; stretches Mn–Ge"}], "bulk_modulus_GPa": 28, "percent_change_of_axes_for_1_percent_of_volume": {"a": 0.16, "c": 0.67}}, "structure": {"origin_choice": 2, "cell": {"a": 4.498, "c": 7.985}, "sites": [["Ba", "2c", 0.25, 0.25, 0.3258], ["Mn", "2a", 0.75, 0.25, 0], ["Ge", "2c", 0.25, 0.25, 0.817]], "relaxed_in": "r²SCAN", "starting_structure": "a measured one from the Crystallography Open Database"}, "ground_state": {"method": "r²SCAN", "program": "dft", "energy_above_hull_meV_per_atom": 0, "magnetic_order": "antiferromagnetic"}, "notes_on_the_results": {"notes": ["If it's really a metal, free electrons largely hide the infrared lines.", "A separate calculation of its harmonic spectrum, by frozen waves, found no imaginary mode at its own wavevectors."]}, "run_times": {"this_property": ["r²SCAN relaxation in a fixed cell, 7 runs (12 atoms, 256 k-points, spin-polarised): from 13 s (1 step) to 28 s (4 steps) on 16 vCPUs (AMD EPYC), summing to 2.5 min.", "r²SCAN finite-difference Γ-point phonons with their ground state, 3 runs (12 atoms, 256 k-points, spin-polarised): 7.0 to 7.7 min each on 16 vCPUs (AMD EPYC), summing to 22 min.", "Together these used 6.5 vCPU-hours."]}}